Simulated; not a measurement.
{"property": "adsorption energy beyond DFT", "adsorbate": "NH3", "adsorbate_name": "ammonia", "adsorbate_formula": "H3N", "surface": "α-cristobalite SiO₂(101) with 4.9 single silanols per nm²", "series": ["Adsorption of the hydrides of C, N, O and F on α-cristobalite SiO₂(101) with 4.9 single silanols per nm², changing the element", "Adsorption of the hydrides of group 15 on α-cristobalite SiO₂(101) with 4.9 single silanols per nm², changing the element", "Adsorption of ammonia and the methylamines on α-cristobalite SiO₂(101) with 4.9 single silanols per nm², changing the number of methyl groups", "Adsorption of ammonia and the primary amines, RNH2, on α-cristobalite SiO₂(101) with 4.9 single silanols per nm², changing the group R", "Adsorption of NHx on α-cristobalite SiO₂(101) with 4.9 single silanols per nm², changing the number of H", "Adsorption of NH3 on hydroxylated crystalline oxides, changing the oxide", "Adsorption of NH3 on hydroxylated SiO₂, changing its form and face", "Adsorption of NH3 on the metals, nitrides and oxides that meet in selective deposition, changing the surface", "Adsorption of NH3 on α-cristobalite SiO₂(101), changing how the surface is ended"], "definition": "The energy of the slab with one adsorbate, less those of the relaxed clean slab and the free adsorbate, so that a negative one means binding. It has no zero-point, thermal or spin–orbit term.", "slab": "The slab was cut from the bulk crystal, with two sheets of tetrahedra. Its lowest layers are held at the bulk's places, and their cut bonds are capped with H. Its top was annealed with the learned potential PET-MAD-S 1.6, and r²SCAN+rVV10 then chose among several forms. Its cell has 64 O, 32 Si and 16 H, and one adsorbate on one side, which is 0.61 per nm².", "structures": "A value beyond DFT is from single points on r²SCAN+rVV10's lattice and structures, and not at its own minimum. The structure with the adsorbate is the lowest found in which it stays whole, from poses that learned potentials proposed. No atom of it is within bonding distance of the surface. It donates 1 hydrogen bond and accepts 1 hydrogen bond.", "methods": {"RPA": "Exact exchange and the RPA's correlation on PBEsol's orbitals, with PAW, cutoffs of 570 eV for the orbitals and 200 eV for the response, and the DFT code's own corrections for that cutoff and for the mesh. It takes the whole slab, without spin, in a cell 22 Å high, with the Γ point, and the free adsorbate in a box. rSE adds renormalised single excitations.", "CCSD(T)-corrected": "The slab's value in RPA+rSE, plus CCSD(T)'s less RPA+rSE's on the slab's atoms that lie round the adsorbate, which are cut alike from the clean slab. With H on their 10 cut bonds they make the cluster H14O12Si7. CCSD(T) is MP2, extrapolated from triple- and quadruple-zeta sets with half of the counterpoise correction, plus its difference from MP2 in the smaller set, with frozen cores, frozen natural orbitals and a tolerance of 1 meV. The sets are correlation-consistent, with diffuse functions on N and O. The cluster's RPA is extrapolated like its MP2, and its functionals take the larger set.", "the functionals": "Plane-wave PAW DFT, with a dipole correction and Gaussian smearing of 0.01 eV, extrapolated to none. r²SCAN+rVV10 relaxed the slabs at a cutoff of 570 eV with the Γ point. rev-vdW-DF2, RPBE-D3, HSE06-D3 and ωB97M-V are self-consistent single points on those structures, at 510 eV (570 for ωB97M-V). D3 is the dftd3 library's, with zero damping for RPBE and Becke–Johnson damping for HSE06. The free adsorbate is in a box, at Γ. The DFT code's cutoffs are the middle of a smooth edge, and its single points have its search for lower electronic states. The slab's runs have no spin, and that with the adsorbate was tested for a magnetic state."}, "known_errors": {"beyond DFT": "Against 14 measured energies of small molecules on hydroxylated silica, CCSD(T)-corrected erred by 0.43 eV (79%) on average, nearly all by binding too strongly, which missed our marks; r²SCAN+rVV10 erred by 0.51 eV (95%) in the same cases. All but one set a powder against the best site of one patch of glass, which is a hollow or a strained Si. In tests of convergence alone, a finer mesh or a higher response cutoff moved the RPA by 0.01 eV (1%) on average. A larger cluster moved the corrected value by 0.01 eV (1%). It also keeps the difference between RPA+rSE in plane waves and in Gaussians, which was 0.02 eV (2%) on average and 0.09 eV at most.", "the functionals": "Against 14 measured energies of small molecules on hydroxylated silica, r²SCAN+rVV10 failed our check. It missed them by 0.51 eV on average (95% of their mean), mostly binding too strongly, and changes between like cases by 0.30 eV (326%). The other methods' errors in the energies were 83% in rev-vdW-DF2, 78% in RPBE-D3, 101% in HSE06-D3 and 93% in ωB97M-V. All but one of those cases set a powder against the best site of a small patch of glass, which has deep hollows and strained Si. They leave out additions across a Si–O bond, by a rule made after the first results. On quartz, the one crystal, r²SCAN+rVV10's error was 5%. In 76 adsorptions of molecules on silicon and, less often, its oxide and nitride, mostly weak ones, the mean differences from our values corrected to CCSD(T) were 8% (0.05 eV) for r²SCAN+rVV10, 10% for rev-vdW-DF2, 12% for ωB97M-V, 15% for RPBE-D3 and 17% for HSE06-D3. In 70 random cases, two searches that were at least as thorough as this one differed by over 0.05 eV in five (by up to 1.2 eV, or about 50%), and in a sixth only one of them found a minimum with the molecule whole. So a lower structure is missed in a few per cent or more. In 25 cases, 1.3 to 2 times the area moved the energy by 0.02 eV on average (1%), and 0.19 at most. In 27 cases on nine crystalline faces, a slab half as thick again moved it by 0.01 eV on average (1%) and 0.08 at most, but on rutile TiO₂(110) the thickness moved it by up to 0.3 eV (12%)."}, "adsorption_energy_eV": {"CCSD(T)-corrected": -0.65, "RPA+rSE": -0.67, "RPA": -0.58, "r²SCAN+rVV10": -0.72, "rev-vdW-DF2": -0.7, "RPBE-D3": -0.67, "HSE06-D3": -0.71, "ωB97M-V": -0.63}, "agreement": "All the methods agree on the sign.", "by_how_much_each_binds_more_than_that_CCSD(T)_value_percent": {"RPA+rSE": 3, "RPA": -11, "r²SCAN+rVV10": 11, "rev-vdW-DF2": 8, "RPBE-D3": 3, "HSE06-D3": 9, "ωB97M-V": -3}, "parts_of_RPA+rSE_eV": {"without_correlation": -0.14, "RPA_correlation": -0.44, "single_excitations": -0.09}, "the_cluster": {"adsorption_energy_on_it_alone_eV": {"r²SCAN+rVV10": -0.68, "ωB97M-V": -0.6, "Hartree–Fock": -0.25, "MP2": -0.61, "RPA": -0.53, "RPA+rSE": -0.61, "CCSD(T)": -0.59}, "the_slab's_CCSD(T)_value_with_r²SCAN+rVV10_in_place_of_RPA+rSE_eV": -0.63, "whole_counterpoise_correction_of_extrapolated_MP2_eV": 0.009, "largest_T1_diagnostic": 0.012, "structure": {"about": "In Å, with z along the outward normal. The cluster's last 10 H are its caps.", "adsorbate": ["N 0.00 0.00 0.00", "H -0.08 0.02 1.01", "H 0.34 -0.92 -0.26", "H 0.73 0.66 -0.25"], "cluster": ["O -1.44 -2.25 -4.25", "Si -0.63 -0.85 -4.25", "O -1.63 0.38 -3.95", "O 2.07 -2.82 -3.90", "Si 0.43 3.27 -3.63", "Si 4.18 0.11 -3.64", "O 1.91 2.67 -3.37", "O 4.30 1.68 -3.28", "Si -2.01 -3.31 -3.15", "Si 3.46 3.05 -3.16", "O 0.53 -0.84 -3.12", "Si -1.87 1.46 -2.75", "Si 1.88 -1.68 -2.76", "O -0.60 2.48 -2.68", "O 3.12 -0.65 -2.70", "O -1.89 -2.67 -1.67", "O 3.70 3.74 -1.69", "H -2.16 -1.75 -1.55", "H 4.61 3.71 -1.37", "O -2.15 0.69 -1.36", "O 1.72 -2.34 -1.29", "H -1.34 0.43 -0.79", "H 1.49 -3.28 -1.25", "H -0.01 -0.64 -5.58", "H 2.67 -3.53 -4.11", "H 0.01 3.09 -5.04", "H 0.53 4.71 -3.27", "H 3.75 -0.09 -5.05", "H 5.53 -0.46 -3.40", "H -3.40 -3.72 -3.51", "H -1.23 -4.57 -3.17", "H 3.92 4.00 -4.21", "H -3.10 2.23 -3.08"]}}, "run_times": ["r²SCAN+rVV10 and ωB97M-V on capped clusters or the free adsorbate, in a quadruple-zeta basis, in the DFT code (37 atoms): 9 s on one H200.", "r²SCAN+rVV10 and ωB97M-V on capped clusters or the free adsorbate, in a quadruple-zeta basis, in the DFT code (4 atoms): 3 s on 16 vCPUs (AMD EPYC).", "MP2 on capped clusters or the adsorbate, in triple- and quadruple-zeta bases, in the DFT code (37 atoms): 83 s on one H200.", "MP2 on capped clusters or the adsorbate, in triple- and quadruple-zeta bases, in the DFT code (4 atoms): 3 s on 16 vCPUs (AMD EPYC).", "the RPA on PBEsol's orbitals, for capped clusters or the adsorbate, in triple- and quadruple-zeta bases, in the DFT code (33 atoms): 92 s on one H200.", "the RPA on PBEsol's orbitals, for capped clusters or the adsorbate, in triple- and quadruple-zeta bases, in the DFT code (4 atoms): 3 s on 16 vCPUs (AMD EPYC).", "CCSD(T) on capped clusters or the free adsorbate, in a triple-zeta basis, in the DFT code (37 atoms): 29 s on one H100.", "CCSD(T) on capped clusters or the free adsorbate, in a triple-zeta basis, in the DFT code (4 atoms): 3 s on 16 vCPUs (AMD EPYC).", "the RPA on PBEsol's orbitals, in the DFT code, 2 runs (112 to 116 atoms): 77 to 83 s each on one H200.", "the RPA on PBEsol's orbitals, for the free adsorbate, in the DFT code (4 atoms): 13 s on one H100."]}